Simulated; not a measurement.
{"formula": "HfPd3Au2", "space_group": "Cmmm", "property": "electric field gradients and quadrupole couplings", "method": {"name": "r²SCAN", "program": "our DFT code", "known_error": "These runs use's own PAW data, which differ from the ground state's."}, "notes": ["The gradients are for atoms at rest. Vzz is the tensor's principal value of largest size. A coupling is the size of eQVzz/h, for the isotope's tabulated quadrupole moment Q (Stone, IAEA, INDC(NDS)-0833, 2021). A site's number counts its element's sites in the structure's order.", "Spin–orbit coupling is left out, which can move the gradients at and beside Hf and Au. In our tests it moved some heavy elements' by next to nothing, and Bi's in Bi₂Se₃ by over half."], "caution": "Some of these results are doubtful; see the notes after them.", "structure": {"cell": {"a": 4.065, "b": 12.343, "c": 3.922}, "sites": [["Hf", "2a", 0, 0, 0], ["Pd", "2c", 0.5, 0, 0.5], ["Pd", "4j", 0, 0.1627, 0.5], ["Au", "4i", 0, 0.3368, 0]], "relaxed_in": "r²SCAN", "starting_structure": "a guess, made by putting other elements into another crystal's structure, and relaxing or resizing it with learned potentials"}, "values": {"sites": {"Hf": {"Vzz_1e21_V_per_m2": 5.92, "asymmetry": 0.03, "isotope": "177Hf", "quadrupole_coupling_size_MHz": 482, "highest_NQR_line_MHz": 103}, "Pd1": {"Vzz_1e21_V_per_m2": -10.9, "asymmetry": 0.3, "isotope": "105Pd", "quadrupole_coupling_size_MHz": 174, "highest_NQR_line_MHz": 51.3}, "Pd2": {"Vzz_1e21_V_per_m2": -4.19, "asymmetry": 0.53, "isotope": "105Pd", "quadrupole_coupling_size_MHz": 66.9, "highest_NQR_line_MHz": 19.1}, "Au": {"Vzz_1e21_V_per_m2": -10.9, "asymmetry": 0.04, "Vzz_axis": "along c", "isotope": "197Au", "quadrupole_coupling_size_MHz": 144, "highest_NQR_line_MHz": 71.8}}}, "ground_state": {"method": "r²SCAN", "program": "our DFT code", "energy_above_hull_meV_per_atom": 0, "magnetic_order": "none"}, "notes_on_the_results": {"notes": ["By Löwdin's projections in our DFT code, Au's d orbitals hold 9.65 electrons, and dxy + dx²−y² − (dxz + dyz)/2 − dz² is −0.04, with z along the axis of Vzz. These counts move charge from anions to cations, so they compare only between sites with like neighbours, and to about 0.03 electron. A positive imbalance makes Vzz more positive, but uneven p orbitals, which aren't counted, often outweigh it.", "The gradient at Pd1 and Pd2 is what is left of large parts that cancel. In our repeats of gradients over 0.3 × 10²¹ V/m² that passed our other checks, our DFT code's and VASP's sizes differed by over a quarter at 3 of 36 sites of Pd.", "The gradient at Au is less sure than the known error says. Those of linear gold(I) were 11 to 38% too small, and those of square-planar gold(III) up to 1.9 mm/s off, most of all where the measured one is near zero.", "At Hf, Pd1 and Pd2, a coarser mesh of k-points may change the gradient by up to a quarter, or by 0.04 × 10²¹ V/m² where it is small."]}, "run_times": {"this_property": ["Our DFT code, r²SCAN single point with electric field gradients (6 atoms, 4,200 k-points): 80 s on 4 vCPUs (Intel Xeon).", "Our DFT code, r²SCAN single point with electric field gradients on a coarser k-mesh as a check (6 atoms, 1,920 k-points): 37 s on 4 vCPUs (Intel Xeon).", "Our DFT code, r²SCAN single point (6 atoms, 864 k-points): 29 s on 4 vCPUs (AMD EPYC).", "Together these used 9.7 vCPU-minutes."]}}